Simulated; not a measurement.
{"formula": "CsRbC2", "space_group": "Pnma", "property": "band gap", "method": {"name": "HSE06, without phonons or spin–orbit coupling, but for the values that name the coupling", "program": "dft", "known_error": "In our tests on crystals other than halides to which it gave 4 to 6 eV, HSE06 missed 14 measured band gaps by 0.4 eV on average, nearly always too narrow, and 28 edges of absorption by as much, either way."}, "notes": ["HSE06's band edges were sought on its k-mesh, at points where the ground state's bands lie at or near their edges, and where its own levels pointed to a narrower gap. So a place that symmetry doesn't fix is usually taken from those bands, and is only rough.", "Coordinates of k are in the reciprocal axes of the conventional cell."], "values": {"band_gap_eV": 4.65, "gap_type": "indirect, but nearly direct", "valence_top_at": "Γ", "conduction_bottom_at": "near k = (0, 0.49, 0.33)", "least_direct_gap_eV": 4.68, "least_direct_gap_at": "near k = (0, 0.47, 0.31)", "band_gap_with_spin_orbit_eV": 4.65}, "structure": {"cell": {"a": 8.257, "b": 5.997, "c": 9.51}, "sites": [["Cs", "4c", 0.0292, 0.25, 0.1761], ["Rb", "4c", 0.1387, 0.25, 0.5885], ["C", "8d", 0.2371, 0.6449, 0.3941]], "relaxed_in": "r²SCAN", "starting_structure": "a calculated one from the Materials Project"}, "ground_state": {"method": "r²SCAN", "program": "dft", "energy_above_hull_meV_per_atom": 222, "band_gap_eV": 3.81, "magnetic_order": "none"}, "notes_on_the_results": {"notes": ["Spin–orbit coupling doesn't change the gap in r²SCAN on this structure, and so is taken not to change HSE06's."]}, "run_times": {"this_property": ["HSE06 single point with band energies (16 atoms, 18 k-points, bands at 9 k-points): 22 s on 16 vCPUs (AMD EPYC).", "r²SCAN+SOC single point with band energies (16 atoms, 24 k-points, with a search for the band edges over many further k-points): 15 s on 16 vCPUs (AMD EPYC).", "Together these used 9.9 vCPU-minutes.", "Of these, the runs added for a study of the band edges with spin–orbit coupling (methods run: r²SCAN+SOC) used 4.0 vCPU-minutes.", "A calculation may also rest on runs that weren't added for it."]}}